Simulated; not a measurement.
{"formula": "Co2RhPt3", "space_group": "Cmmm", "property": "electric field gradients and quadrupole couplings", "method": {"name": "r²SCAN", "program": "dft", "known_error": "These runs use the DFT code's usual PAW data, as the ground state did."}, "notes": ["The gradients are for atoms at rest. Vzz is the tensor's principal value of largest size. A coupling is the size of eQVzz/h, for the isotope's tabulated quadrupole moment Q (Stone, IAEA, INDC(NDS)-0833, 2021). A site's number counts its element's sites in the structure's order.", "Spin–orbit coupling is left out, which can move the gradients at and beside Pt. In our tests it moved some heavy elements' by next to nothing, and Bi's in Bi₂Se₃ by over half.", "The gradients are those of the magnetic state, whose order, uneven filling of the orbitals or slight distortion can give a site a gradient or an asymmetry that the structure's symmetry forbids. Where it makes a site's atoms differ, the largest is given. An NQR line leaves out the hyperfine field of that order, which would split it.", "The remaining notes are on the crystal's structure and ground state.", "r²SCAN puts the magnetic metals Cr, Fe and Co too low in energy beside many of their compounds, so one that has been made can seem unstable, most of all where that element is among its competing phases.", "The magnetic orders were compared without spin–orbit coupling, which is strong on Rh, and can change which is lowest.", "r²SCAN can give a metal moments that are too large, or that the real one lacks, and can choose the wrong order."], "caution": "Some of these results are doubtful; see the notes after them.", "values": {"sites": {"Co1": {"Vzz_1e21_V_per_m2": -6.15, "asymmetry": 0.52, "isotope": "59Co", "quadrupole_coupling_size_MHz": 62.4, "highest_NQR_line_MHz": 13.0}, "Co2": {"Vzz_1e21_V_per_m2": 3.42, "asymmetry": 0.98, "isotope": "59Co", "quadrupole_coupling_size_MHz": 34.7, "highest_NQR_line_MHz": 6.68}, "Co3": {"Vzz_1e21_V_per_m2": -4.57, "asymmetry": 0.32, "isotope": "59Co", "quadrupole_coupling_size_MHz": 46.4, "highest_NQR_line_MHz": 9.83}, "Rh": {"Vzz_1e21_V_per_m2": -0.77, "asymmetry": 0.77}, "Pt1": {"Vzz_1e21_V_per_m2": -4.17, "asymmetry": 0.45, "Vzz_axis": "along b"}, "Pt2": {"Vzz_1e21_V_per_m2": 3.35, "asymmetry": 0.81, "Vzz_axis": "at 41° to its shortest bond (to Co)"}}}, "structure": {"cell": {"a": 3.811, "b": 11.386, "c": 7.655}, "sites": [["Co", "2a", 0, 0, 0], ["Co", "2d", 0, 0, 0.5], ["Co", "4i", 0, 0.3318, 0], ["Rh", "4j", 0, 0.3353, 0.5], ["Pt", "4l", 0, 0.5, 0.2412], ["Pt", "8n", 0, 0.1657, 0.2409]], "relaxed_in": "r²SCAN", "starting_structure": "a calculated one from the Alexandria database"}, "ground_state": {"method": "r²SCAN", "program": "dft", "energy_above_hull_meV_per_atom": 11, "magnetic_order": "ferromagnetic"}, "notes_on_the_results": {"notes": ["At Pt2, a coarser mesh of k-points changes the gradient by 7%.", "By Löwdin's projections in the DFT code, Pt1's d orbitals hold 8.99 electrons, and dxy + dx²−y² − (dxz + dyz)/2 − dz² is +0.05, with z along the axis of Vzz; Pt2's d orbitals hold 8.98 electrons, and dxy + dx²−y² − (dxz + dyz)/2 − dz² is −0.06, with z along the axis of Vzz. These counts move charge from anions to cations, so they compare only between sites with like neighbours, and to about 0.03 electron. A positive imbalance makes Vzz more positive, but uneven p orbitals, which aren't counted, often outweigh it.", "The gradient at Pt1 and Pt2 is what is left of large parts that cancel.", "At Co1, Co2, Co3 and Rh, a coarser mesh of k-points may change the gradient by up to a quarter, or by 0.04 × 10²¹ V/m² where it is small.", "We haven't compared a gradient at Pt1 and Pt2 with measurement, so the known error doesn't cover it.", "Where the asymmetry is near 1, Vzz's sign and axis say little."]}, "run_times": {"this_property": ["r²SCAN single point with electric field gradients (12 atoms, 1,152 k-points, spin-polarised): 2.5 min on 16 vCPUs (Intel Xeon).", "r²SCAN single point with electric field gradients on a coarser k-mesh as a check (12 atoms, 540 k-points, spin-polarised): 51 s on 16 vCPUs (Intel Xeon).", "r²SCAN single point (12 atoms, 600 k-points, spin-polarised): 2.2 min on 16 vCPUs (Intel Xeon).", "Together these used 89 vCPU-minutes."]}}